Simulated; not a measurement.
{"molecule": "Y(OMe)2", "what": "How dimethoxoyttrium ionises, takes up an electron and breaks into ions, in the gas", "formula": "C2H6O2Y", "ligands": {"OMe": "methoxo"}, "about": "Each species is calculated as one molecule in vacuum, in its lowest form found. Molecules are chosen to fill series, and some have never been made.", "series": ["The ions of M(OMe)2, in the gas", "The ions of YX2, in the gas", "The ions of Y(OMe)ₙ, in the gas", "Ions by the loss of OMe from M(OMe)2, in the gas", "Ions by the loss of X from YX2, in the gas", "Ions by the loss of OMe from Y(OMe)ₙ, in the gas"], "method": {"program": "PySCF 2.15.1, with density fitting. Our own code converges most of its orbitals, by direct minimisation, moves the atoms, and does some of its sums in a faster order.", "structures": "Relaxed in ωB97X-D3(BJ) and def2-TZVP (def2-SVP on C and H past 12 atoms), with core potentials beyond Kr, and with diffuse s and p functions for an anion. Differences of its forces gave the harmonic vibrations. Hirshfeld's charges and spins rest on spherical, spin-restricted Hartree–Fock atoms in their ground configurations, with fractional fillings.", "search": "A neutral's shapes, conformers and spins were searched with the learned potential OrbMol-v2, and then with DFT. Each ion was relaxed in its likely spins, first in def2-SVP, from the neutral's structure, from forms that the potential proposed and, with up to 8 atoms, from stretched and bent ones. It's the lowest form that any start reached, even if its bonds changed. Other isomers weren't searched for, and may lie lower.", "energies": "Differences of single points on those structures, with all electrons and scalar relativity (X2C), in x2c-TZVPPall with diffuse s, p and d functions (on H, x2c-TZVPall with a diffuse s). Each electronic state is the lowest found in ωB97X-D3(BJ), and the other methods start from it. Open shells are unrestricted, and so is a singlet where that was found to lower it. The main method is ωB97M-V, whose VV10 term is added after convergence, and B2GP-PLYP is a double hybrid. Each species has the spin that is lowest in ωB97M-V, unless all three other functionals put another lower. PBE0, and r²SCAN more so, tend to spread a hole or an extra electron too widely, which makes such ions too stable. An anion counts only if it holds its electron, in ωB97M-V and at its own structure, since the energy of one that doesn't depends on the basis.", "CCSD(T)": "On BHandHLYP's determinant of the same state, in x2c-QZVPPall with diffuse s to f functions (on H, x2c-TZVPPall with diffuse s and p). The empty orbitals are cut to the natural ones with fillings over about 10⁻⁴, and MP2 adds the rest. The valence is correlated, with the outer core of groups 1 to 12 and the filled d shell of groups 13 and 14. It isn't extrapolated to a complete basis.", "shared_terms": "Every method's value includes the same spin–orbit shift, from two-component X2C with Boettger's screening, in a split-valence basis, with 30% exact and 70% non-collinear Slater exchange, whose spin part is scaled where a transition metal's spin would otherwise change. In tests that scaling itself lowered a state by up to 0.14 eV (2% of an ionisation energy), and which states had it isn't recorded. The shift can also miss much of a degenerate level's lowering, which matters most in small radicals of heavy metals. Adiabatic values and thresholds are for 0 K, with the same unscaled zero-point energies. Vertical ones have none. An affinity is positive where the anion lies below the neutral.", "neutrals_whose_search_was_refined_in_PBE0-D3(BJ)_in_dft": ["Y(OMe)2", "OCH3"]}, "checks_against_measurements": ["On 24 measured vertical ionisation energies of transition metals' compounds (d⁰ and d¹⁰ halides and oxides, metallocenes and two carbonyls), ωB97M-V is off by a mean of 0.22 eV (2.3%), which passes the limit of 5% that was set beforehand, as do its trends. It had no case like this one, so this counts as unchecked.", "On 23 measured adiabatic ionisation energies of transition metals' compounds (small oxides, carbonyls, Cp compounds and three monofluorides), ωB97M-V is off by a mean of 0.22 eV (2.9%), which passes the limit of 5% that was set beforehand, as do its trends. It had no case like this one, so this counts as unchecked.", "On 36 measured adiabatic electron affinities of transition metals' compounds (mostly oxides and carbonyls, with only two halides), ωB97M-V is off by a mean of 0.20 eV (9.8%), which passes the limit of 12% that was set beforehand, as do its trends. It had no case like this one, so this counts as unchecked.", "On 14 measured vertical detachment energies (two thirds of them of metal halides' closed-shell anions), ωB97M-V is off by a mean of 0.13 eV (2.7%), but that is too few to judge. It gave no value for 1 more. Its mean signed error is -2.0%, and its largest is 0.22 eV. Its differences between related molecules are 17% off, and 5 of the 5 that are clearly not zero have the right sign. The other methods' mean errors are PBE0-D3(BJ) 11.1% on 14, r²SCAN-D4 15.0% on 14, B2GP-PLYP-D3(BJ) 5.4% on 14, CCSD(T) 1.2% on 14.", "On 16 measured thresholds of dissociative ionisation (of halomethanes, three hydrides and three carbonyls), ωB97M-V is off by a mean of 0.25 eV (2.1%), which passes the limit of 3% that was set beforehand, as do its trends. It had no case like this one, so this counts as unchecked.", "Vertical affinities and the other thresholds have no check of their own."], "check_of_the_search": "120 of these molecules, of up to 25 atoms, were drawn at random and calculated again from other starts, with twice the search. Of 63 main-group ones, 59 kept their ionisation energies and adiabatic affinity within 0.05 eV (about 0.5% of an ionisation energy), and in 1 a value changed by over 0.2 eV or only one search found the ion. Of 57 with a transition metal, 54 kept their ionisation energies and adiabatic affinity within 0.05 eV (about 0.5% of an ionisation energy), and in none a value changed by over 0.2 eV or only one search found the ion.", "check_in_a_second_code": "Psi4 1.11 repeated ωB97M-V's single points for 56 small molecules drawn at random, from its own first guess and with no search for the electronic state. Of 99 adiabatic ionisation energies and affinities, 88 agree within 0.02 eV (about 0.2% of an ionisation energy, or 1% of an affinity), and 9 differ by over 0.1 eV. In 8 of those Psi4's total energies are the higher, as they would be if it stopped in a higher state. The median difference is 0.3 meV. ", "ionisation": {"vertical_ionisation_energy": {"eV": {"ωB97M-V": 5.48, "PBE0-D3(BJ)": 5.56, "r²SCAN-D4": 5.49, "B2GP-PLYP-D3(BJ)": 5.53, "CCSD(T)": 5.58}, "agreement": "They agree on its sign, and span 0.10 eV (2% of ωB97M-V's).", "of_which_eV": {"spin–orbit": 0.0}}, "adiabatic_ionisation_energy": {"eV": {"ωB97M-V": 5.41, "PBE0-D3(BJ)": 5.47, "r²SCAN-D4": 5.41, "B2GP-PLYP-D3(BJ)": 5.47, "CCSD(T)": 5.5}, "agreement": "They agree on its sign, and span 0.09 eV (2% of ωB97M-V's).", "of_which_eV": {"zero-point": 0.04, "spin–orbit": 0.0}}, "the_ion's_relaxation_from_the_neutral's_structure_in_ωB97M-V_eV": -0.11, "the_orbital_that_is_emptied_in_ωB97M-V": {"percent_on": {"Y 5s": 72, "Y 4d": 13, "beyond the free atoms' filled and partly filled shells": 13}, "rms_radius_Å": 2.1, "without_that_electron_it_is_a": "singlet"}}, "attachment": {"vertical_electron_affinity": {"eV": {"ωB97M-V": 0.72, "PBE0-D3(BJ)": 0.64, "r²SCAN-D4": 0.56, "B2GP-PLYP-D3(BJ)": 0.69, "CCSD(T)": 0.87}, "agreement": "They agree on its sign, and span 0.31 eV (43% of ωB97M-V's).", "of_which_eV": {"spin–orbit": 0.0}}, "adiabatic_electron_affinity": {"eV": {"ωB97M-V": 0.8, "PBE0-D3(BJ)": 0.7, "r²SCAN-D4": 0.62, "B2GP-PLYP-D3(BJ)": 0.75, "CCSD(T)": 0.94}, "agreement": "They agree on its sign, and span 0.32 eV (40% of ωB97M-V's).", "of_which_eV": {"zero-point": 0.04, "spin–orbit": 0.0}}, "anion's_vertical_detachment_energy": {"eV": {"ωB97M-V": 0.81, "PBE0-D3(BJ)": 0.72, "r²SCAN-D4": 0.63, "B2GP-PLYP-D3(BJ)": 0.76, "CCSD(T)": 0.96}, "agreement": "They agree on its sign, and span 0.33 eV (41% of ωB97M-V's).", "of_which_eV": {"spin–orbit": 0.0}}, "the_ion's_relaxation_from_the_neutral's_structure_in_ωB97M-V_eV": -0.04, "the_extra_electron's_orbital_in_the_relaxed_anion_in_ωB97M-V": {"percent_on": {"Y 5s": 70, "Y 4d": 11, "beyond the free atoms' filled and partly filled shells": 16}, "rms_radius_Å": 2.8, "without_that_electron_it_is_a": "doublet"}}, "breaking": {"a_threshold_is": "The least energy that an electron has to bring, for two parts at rest in their lowest forms. An ion can appear later than that, since no barrier or rate of breaking is calculated, and attachment happens only at the molecule's resonances, which aren't calculated either. A negative threshold means that the step gives out energy. To break a bond into neutrals or an ion pair, an electron usually has to excite the molecule first, which can take several eV more than the energy given. Only the breaks that are listed were calculated, and another, such as one within a ligand or the loss of H2 or HX, may need less.", "breaks": [{"parts": [{"species": "Y(OMe)", "name": "methoxoyttrium", "spins": {"Y(OMe)": "singlet", "Y(OMe)⁺": "doublet"}, "in_ωB97M-V_eV": {"adiabatic ionisation energy": 6.05}, "notes": ["The lowest form found of Y(OMe)⁻ doesn't hold its electron in ωB97M-V."]}, {"species": "OCH3", "name": "methoxy radical", "spins": {"OCH3": "doublet", "OCH3⁺": "singlet", "OCH3⁻": "singlet"}, "in_ωB97M-V_eV": {"adiabatic ionisation energy, to OCH3⁺ (rearranged)": 7.17, "adiabatic electron affinity": 1.46}, "notes": ["OCH3⁺ has 1 stretched or broken C–H bond (1.89 Å) and 1 new O–H contact at a bonding distance (0.98 Å).", "In the search's def2-SVP, the lowest form with the neutral's bonds is a triplet 3.5 eV higher, which may not be a minimum."]}], "thresholds": [{"bond dissociation energy at 0 K": "Y(OMe)2 → Y(OMe) + OCH3", "eV": {"ωB97M-V": 4.27, "PBE0-D3(BJ)": 4.41, "r²SCAN-D4": 4.62, "B2GP-PLYP-D3(BJ)": 4.44, "CCSD(T)": 4.35}, "agreement": "They agree on its sign, and span 0.35 eV (8% of ωB97M-V's).", "of_which_eV": {"zero-point": -0.12, "spin–orbit": 0.0}}, {"dissociative ionisation": "e⁻ + Y(OMe)2 → Y(OMe)⁺ + OCH3 + 2 e⁻", "eV": {"ωB97M-V": 10.31, "PBE0-D3(BJ)": 10.25, "r²SCAN-D4": 10.27, "B2GP-PLYP-D3(BJ)": 10.37, "CCSD(T)": 10.44}, "agreement": "They agree on its sign, and span 0.19 eV (2% of ωB97M-V's).", "of_which_eV": {"zero-point": -0.1, "spin–orbit": 0.0}, "dissociation_energy_of_Y(OMe)2⁺_into_these_in_ωB97M-V_eV": 4.91}, {"dissociative ionisation": "e⁻ + Y(OMe)2 → Y(OMe) + OCH3⁺ (rearranged) + 2 e⁻", "eV": {"ωB97M-V": 11.44, "PBE0-D3(BJ)": 11.78, "r²SCAN-D4": 12.06, "B2GP-PLYP-D3(BJ)": 11.61, "CCSD(T)": 11.5}, "agreement": "They agree on its sign, and span 0.62 eV (5% of ωB97M-V's).", "of_which_eV": {"zero-point": -0.01, "spin–orbit": 0.0}, "dissociation_energy_of_Y(OMe)2⁺_into_these_in_ωB97M-V_eV": 6.04}, {"dissociative attachment": "e⁻ + Y(OMe)2 → Y(OMe) + OCH3⁻", "eV": {"ωB97M-V": 2.8, "PBE0-D3(BJ)": 3.04, "r²SCAN-D4": 3.23, "B2GP-PLYP-D3(BJ)": 2.94, "CCSD(T)": 2.81}, "agreement": "They agree on its sign, and span 0.43 eV (15% of ωB97M-V's).", "of_which_eV": {"zero-point": -0.15, "spin–orbit": 0.0}, "dissociation_energy_of_Y(OMe)2⁻_into_these_in_ωB97M-V_eV": 3.6}, {"ion pair": "e⁻ + Y(OMe)2 → Y(OMe)⁺ + OCH3⁻ + e⁻", "eV": {"ωB97M-V": 8.85, "PBE0-D3(BJ)": 8.87, "r²SCAN-D4": 8.88, "B2GP-PLYP-D3(BJ)": 8.87, "CCSD(T)": 8.89}, "agreement": "They agree on its sign, and span 0.04 eV (0% of ωB97M-V's).", "of_which_eV": {"zero-point": -0.13, "spin–orbit": 0.0}}]}], "notes": ["In ωB97M-V the lowest dissociative ionisation here is e⁻ + Y(OMe)2 → Y(OMe)⁺ + OCH3 + 2 e⁻, at 10.31 eV. It's the lowest in the other methods too."]}, "structures": [{"species": "Y(OMe)2", "spin": "doublet", "⟨S²⟩_in_ωB97M-V": 0.75, "in_ωB97X-D3(BJ)": {"parts": [{"part": "Y", "count": 1, "Hirshfeld_charge_e": 0.62, "Hirshfeld_spin": 0.97}, {"part": "OMe", "count": 2, "distances_Å": {"Y–O": 2.0}, "Hirshfeld_charge_e": -0.31, "Hirshfeld_spin": 0.02}], "angles_degrees": {"O–Y–O": [120]}, "zero_point_energy_eV": 2.241, "atoms_Å": "Y 0.000 0.000 0.000; C 1.581 2.639 -1.414; O 0.843 1.551 -0.941; H 1.929 2.456 -2.437; H 2.460 2.824 -0.783; H 0.969 3.549 -1.421; C 1.399 -0.910 2.945; O 0.728 -0.641 1.749; H 1.875 -1.897 2.908; H 2.178 -0.163 3.138; H 0.702 -0.902 3.791"}}, {"species": "Y(OMe)2⁺", "spin": "singlet", "starts_relaxed": {"by the learned potential": 26, "by DFT": 2}, "in_ωB97X-D3(BJ)": {"parts": [{"part": "Y", "count": 1, "Hirshfeld_charge_e": 1.38}, {"part": "OMe", "count": 2, "distances_Å": {"Y–O": 1.941}, "Hirshfeld_charge_e": -0.19}], "angles_degrees": {"O–Y–O": [116]}, "zero_point_energy_eV": 2.277, "atoms_Å": "Y 0.000 0.000 0.000; C 1.819 1.791 -2.164; O 0.915 1.090 -1.320; H 2.829 1.393 -2.041; H 1.814 2.851 -1.903; H 1.508 1.676 -3.204; C 2.182 -1.600 1.968; O 1.137 -0.994 1.219; H 2.169 -1.216 2.989; H 2.034 -2.682 1.989; H 3.148 -1.376 1.509"}}, {"species": "Y(OMe)2⁻", "spin": "singlet", "spins_relaxed": ["singlet", "triplet"], "starts_relaxed": {"by the learned potential": 44, "by DFT": 4}, "in_ωB97X-D3(BJ)": {"parts": [{"part": "Y", "count": 1, "Hirshfeld_charge_e": -0.15}, {"part": "OMe", "count": 2, "distances_Å": {"Y–O": 2.04}, "Hirshfeld_charge_e": -0.43}], "angles_degrees": {"O–Y–O": [119]}, "zero_point_energy_eV": 2.198, "atoms_Å": "Y 0.000 0.000 0.000; C 1.112 3.081 -0.970; O 0.741 1.830 -0.516; H 0.367 3.503 -1.664; H 2.074 3.048 -1.504; H 1.225 3.795 -0.139; C -2.819 -0.978 -1.658; O -1.684 -0.687 -0.925; H -3.159 -0.111 -2.247; H -3.655 -1.277 -1.006; H -2.644 -1.804 -2.364"}}], "run_times": ["ωB97X-D3(BJ) relaxations of a neutral species, with its vibrations, and its single points in four functionals and with spin–orbit coupling, and its ions at that structure, its Hartree–Fock orbitals and its dipole in small fields, in PySCF (11 atoms): 601 s on 8 vCPUs (AMD EPYC).", "CCSD(T) in a quadruple-zeta basis, in PySCF, 6 runs (11 atoms): 139 to 1,173 s each on 16 vCPUs (AMD EPYC).", "search over the ions' shapes, conformers and spins, with the learned potential OrbMol-v2, 3 runs (5 to 11 atoms): 17 to 53 s each on 4 vCPUs (AMD EPYC).", "ωB97X-D3(BJ) relaxations of a cation, with its vibrations, and its single points in four functionals and with spin–orbit coupling, in PySCF (11 atoms): 397 s on 8 vCPUs (AMD EPYC).", "ωB97X-D3(BJ) relaxations of an anion, with its vibrations, and its single points in four functionals and with spin–orbit coupling, in PySCF (11 atoms): 673 s on 8 vCPUs (AMD EPYC).", "search over shapes, conformers and spins, with the learned potential OrbMol-v2 (6 atoms): 24 s on 4 vCPUs (AMD EPYC).", "ωB97X-D3(BJ) relaxations of a neutral species, with its vibrations, and its single points in four functionals and with spin–orbit coupling, and its ions at that structure, its Hartree–Fock orbitals and its dipole in small fields, in PySCF, 2 runs (5 to 6 atoms): 64 to 316 s each on 4 vCPUs (AMD EPYC).", "CCSD(T) in a quadruple-zeta basis, in PySCF, 2 runs (6 atoms): 108 to 126 s each on 8 vCPUs (AMD EPYC).", "ωB97X-D3(BJ) relaxations of a cation, with its vibrations, and its single points in four functionals and with spin–orbit coupling, in PySCF, 2 runs (5 to 6 atoms): 71 to 254 s each on 4 vCPUs (AMD EPYC, Intel Xeon).", "ωB97X-D3(BJ) relaxations of an anion, in PySCF (6 atoms): 372 s on 4 vCPUs (AMD EPYC).", "CCSD(T) in a quadruple-zeta basis, in PySCF, 3 runs (5 atoms): 11 to 30 s each on 4 vCPUs (AMD EPYC).", "ωB97X-D3(BJ) relaxations of an anion, with its vibrations, and its single points in four functionals and with spin–orbit coupling, in PySCF (5 atoms): 70 s on 4 vCPUs (AMD EPYC)."]}